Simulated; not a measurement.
{"title": "The residual resistivity of NiSi (MnP type) with Al on sites of Si, 6.2 for each 100 of all its sites, which is 12% of its Si sites", "composition, at.%": {"Ni": 50.0, "Si": 43.8, "Al": 6.2}, "the perfect crystal": "NiSi (MnP type), Pnma (62)", "series": ["The residual resistivity of NiSi (MnP type) with Al on sites of Si", "The residual resistivity of NiSi (MnP type) with defects, about 6 for each 100 of all the crystal's sites", "The residual resistivity of silicides with Al on sites of Si, about 6 for each 100 of all the crystal's sites"], "method": "The Kubo–Greenwood formula, summed by our own script on the levels and velocities of plane-wave PAW DFT in VASP 6.6.1, in r²SCAN, PBEsol and LDA, all on structures that PBEsol relaxed at 400 eV on 2×2×2 k-points. Each method has one self-consistent run on each cell, on 8 other inequivalent k-points, at 400 eV, with a Gaussian smearing of 0.1 eV and the PBE PAW datasets Al, Si and Ni. These cells have no spin, since PBEsol, begun with parallel moments, had kept none over 0.15 μB by the end of its relaxation, though its iterations can lose weak ones. A periodic cell conducts perfectly by itself, so each one's conductivity, as a mean over directions, was summed with an added scattering rate η of 0.1 to 0.5 eV (a Lorentzian's half width), and fitted to 1/(ρ + aη) + cη. The result is the cells' mean ρ, and the extrapolation is our own. The atoms are at rest, so it leaves out phonons, as well as grain boundaries, surfaces, spin–orbit coupling and localisation beyond the cell.", "structures found by": "Three supercells of different shapes each had 96 Ni and 96 Si sites. In each, 12 random Si atoms were replaced by Al. Each cell was shaken and relaxed on the learned potential PET-MAD, and PBEsol then relaxed its atoms and its cell. The disorder is frozen in, and wasn't annealed. We didn't calculate whether the crystal would hold so much, or would hold it in this form, so a real film may instead have other defects, clusters or a second phase.", "our tests": "We compared about 680 of our results with about 3 defects for each 100 sites, in PBEsol, with the dilute limit by another method and program, which they needn't match exactly. In hosts with ample carriers, about 530 defects with no spin gave a median of 0.99 times that limit, with four fifths between 0.78 and 1.22 times, and all between 0.3 and 2.5. Another 70 weak scatterers, whose limit is under 5 µΩ·cm, gave 0.8 to 2.3 times, and 34 that were run with spin 0.2 to 1.9. In semimetals and other hosts with few carriers, 46 gave 0.1 to 3.3 times. That leaves out the cases that we call unresolved and ten whose guests lay in another place, and no larger amount was compared. The functionals share these errors, so their spread is no bound on them.", "lab check": "This method narrowly passed its lab check on crystals. r²SCAN (or PBEsol, for three with moments) was off by a factor of 1.32 on average, where our limit for passing is 1.35, against the measured residual resistivities of 21 crystals with 2 to 26% of vacancies or solutes. It gave 0.6 to 1.3 times the measured value, but 3.5 times for one nitride whose perfect crystal is unstable. It put in the right order all ten pairs that differ only in amount, and whose measured values differ by over 20%. None had interstitials or exchanged atoms, and none was of NiAl, TiN, Ru, Mo, Rh or Ir.", "doubts": ["Some of these results are doubtful; see the notes after them."], "results": {"r²SCAN": {"the residual resistivity, in µΩ·cm": 15.0, "the same from each cell alone, µΩ·cm": [10.3, 16.0, 18.6], "the same from η of 0.2 to 0.6 eV, µΩ·cm": 19.3, "the same for the perfect crystal, which should give zero, µΩ·cm": 0.9, "states at the Fermi level, per eV and atom": 0.23, "the perfect crystal's states there": 0.26}, "PBEsol": {"the residual resistivity, in µΩ·cm": 14.9, "the same from each cell alone, µΩ·cm": [9.9, 17.0, 17.9], "the same from η of 0.2 to 0.6 eV, µΩ·cm": 19.4, "the same for the perfect crystal, which should give zero, µΩ·cm": 1.0, "states at the Fermi level, per eV and atom": 0.24, "the perfect crystal's states there": 0.27}, "LDA": {"the residual resistivity, in µΩ·cm": 14.9, "the same from each cell alone, µΩ·cm": [9.8, 17.1, 17.7], "the same from η of 0.2 to 0.6 eV, µΩ·cm": 19.5, "the same for the perfect crystal, which should give zero, µΩ·cm": 0.9, "states at the Fermi level, per eV and atom": 0.23, "the perfect crystal's states there": 0.27}}, "the methods' range, as % of their mean": 1, "the resistivity over the number of defects for each 100 of all the sites, µΩ·cm": {"r²SCAN": 2.4, "PBEsol": 2.4, "LDA": 2.4}, "each element's rough share of the states at the Fermi level within the atoms' spheres, in r²SCAN, %": {"Ni": 82, "Si": 17, "Al": 1}, "the relaxed cells, in PBEsol": {"density, g/cm³": 6.02, "the perfect crystal's density, g/cm³": 6.09, "swelling over the perfect crystal with as many sites, % by volume (unsure by 0.5 points or more)": 1.0, "the largest principal strain of any cell against the perfect crystal, at equal volumes, % (unsure by up to 2 points)": 1.0, "rms move of the atoms from their sites, Å": 0.08, "shortest and typical distance from an atom of the first element to the nearest of the second, Å": {"Al–Al": [2.73, 3.15], "Al–Si": [2.61, 2.68], "Al–Ni": [2.31, 2.37], "Si–Si": [2.57, 2.64], "Si–Ni": [2.22, 2.27], "Ni–Ni": [2.56, 2.62]}}, "the first cell": {"vectors, Å": [[0.0, 6.575, -11.225], [-10.375, -6.569, -5.609], [-10.374, 6.568, 5.608]], "atoms, Å": [["Al", -13.92, 9.04, -7.88], ["Al", -14.63, 4.11, -10.62], ["Al", -11.32, 5.76, -0.54], ["Al", -11.27, 12.39, -6.14], ["Al", -12.02, 7.41, -3.3], ["Al", -6.12, 9.01, -6.12], ["Al", -6.85, 4.14, -3.35], ["Al", -17.23, 0.82, -3.36], ["Al", -17.16, 4.09, -9.05], ["Al", -11.36, -4.14, -6.15], ["Al", -1.64, 0.8, -3.34], ["Al", -8.73, 2.47, -13.46], ["Si", -14.63, 0.82, -5.13], ["Si", -13.93, 2.44, -2.39], ["Si", -11.29, 2.46, -0.43], ["Si", -12.02, 0.83, -3.28], ["Si", -14.58, 0.86, 0.43], ["Si", -11.37, 9.08, -6.06], ["Si", -12.03, 7.43, -8.83], ["Si", -13.9, 5.78, -7.99], ["Si", -11.29, 5.7, -6.03], ["Si", -12.03, 4.11, -8.94], ["Si", -14.61, 4.09, -5.21], ["Si", -13.87, 5.74, -2.29], ["Si", -12.02, 4.08, -3.21], ["Si", -14.67, 4.03, 0.46], ["Si", -3.55, -0.84, -2.38], ["Si", -12.02, 4.12, 2.4], ["Si", -14.59, 7.38, -5.13], ["Si", -3.57, 2.5, -7.99], ["Si", -11.33, 9.04, -0.41], ["Si", -9.43, -2.48, -5.15], ["Si", -8.72, -0.82, -2.38], ["Si", -6.12, 5.8, -11.64], ["Si", -6.86, -2.48, -3.27], ["Si", -9.43, 0.8, -10.8], ["Si", -8.72, 2.46, -7.98], ["Si", -6.11, 2.46, -6.05], ["Si", -6.81, 0.82, -8.89], ["Si", -9.45, 0.79, -5.19], ["Si", -8.68, 2.42, -2.4], ["Si", -6.13, 2.48, -0.46], ["Si", -6.83, 0.83, -3.26], ["Si", -9.43, 0.83, 0.46], ["Si", -8.68, 9.02, -7.92], ["Si", -6.85, 7.39, -8.83], ["Si", -9.43, 4.12, -10.78], ["Si", -8.75, 5.74, -7.97], ["Si", -6.16, 5.79, -6.03], ["Si", -6.86, 4.11, -8.88], ["Si", -9.39, 4.09, -5.14], ["Si", -8.76, 5.76, -2.29], ["Si", -6.15, 5.72, -0.43], ["Si", -9.45, 4.05, 0.41], ["Si", -8.72, 5.73, 3.26], ["Si", -16.5, 5.78, -11.64], ["Si", -6.83, 4.13, 2.4], ["Si", -9.56, 7.4, -5.13], ["Si", -8.68, 9.08, -2.36], ["Si", -16.52, 2.5, -6.09], ["Si", -6.88, 7.38, -3.18], ["Si", -9.43, 7.4, 0.55], ["Si", -19.06, 2.52, -2.36], ["Si", -16.52, 2.43, -0.49], ["Si", -9.38, 10.69, -5.15], ["Si", -19.09, 5.75, -8.01], ["Si", -16.45, 5.69, -6.04], ["Si", -4.21, 0.8, -5.12], ["Si", -3.52, 2.47, -2.33], ["Si", -4.27, 0.83, 0.48], ["Si", -13.96, 2.49, -13.51], ["Si", -11.29, 2.47, -11.74], ["Si", -12.01, 0.83, -14.52], ["Si", -4.29, 4.14, -10.81], ["Si", -3.51, 5.72, -7.99], ["Si", -11.33, -0.86, -11.68], ["Si", -1.67, 4.12, -8.88], ["Si", -4.32, 4.16, -5.12], ["Si", -13.92, -0.8, -7.96], ["Si", -11.31, -0.83, -6.05], ["Si", -12.03, -2.45, -8.82], ["Si", -14.62, -2.48, -5.15], ["Si", -13.87, -0.81, -2.35], ["Si", -11.32, 5.79, -11.67], ["Si", -12.04, -2.48, -3.26], ["Si", -14.58, 0.83, -10.84], ["Si", -13.89, 2.44, -7.99], ["Si", -11.3, 2.45, -6.09], ["Si", -12.02, 0.8, -8.86], ["Si", -9.46, -5.69, -5.18], ["Si", -6.15, 2.47, -11.73], ["Si", -17.26, 7.41, -8.81], ["Si", -9.45, -2.41, -10.82], ["Si", -8.69, -0.81, -7.99], ["Si", -6.11, -0.81, -6.07], ["Si", -17.2, 4.1, -3.24], ["Ni", -15.49, 0.79, -1.75], ["Ni", -12.99, 2.48, -4.57], ["Ni", -10.41, 2.44, -3.89], ["Ni", -12.9, 0.86, -1.07], ["Ni", -15.54, 7.34, -7.3], ["Ni", -12.98, 2.49, 1.06], ["Ni", -10.39, 2.45, 1.77], ["Ni", -12.88, 7.3, -6.6], ["Ni", -15.46, 4.1, -7.39], ["Ni", -12.97, 5.83, -10.15], ["Ni", -10.42, 5.78, -9.48], ["Ni", -12.9, 4.1, -6.72], ["Ni", -15.51, 4.1, -1.74], ["Ni", -13.02, 5.63, -4.55], ["Ni", -10.4, 5.67, -3.84], ["Ni", -12.96, 4.0, -1.06], ["Ni", -5.2, 4.17, -12.97], ["Ni", -13.09, 5.61, 1.03], ["Ni", -10.37, 5.65, 1.75], ["Ni", -12.93, 10.77, -6.65], ["Ni", -5.14, 0.83, -7.36], ["Ni", -13.08, 9.13, -4.6], ["Ni", -10.41, 9.13, -3.87], ["Ni", -12.97, 7.48, -1.04], ["Ni", -10.36, 4.19, -12.96], ["Ni", -7.82, -0.81, -4.57], ["Ni", -5.26, -0.84, -3.88], ["Ni", -7.72, 4.23, -12.24], ["Ni", -10.32, 0.8, -7.37], ["Ni", -7.82, 2.46, -10.19], ["Ni", -5.25, 2.49, -9.5], ["Ni", -7.72, 0.82, -6.7], ["Ni", -10.32, 0.83, -1.76], ["Ni", -7.85, 2.37, -4.61], ["Ni", -5.2, 2.43, -3.87], ["Ni", -7.74, 0.81, -1.06], ["Ni", -10.35, 7.4, -7.32], ["Ni", -7.8, 2.47, 1.09], ["Ni", -5.24, 2.47, 1.78], ["Ni", -7.82, 7.33, -6.67], ["Ni", -10.34, 4.09, -7.38], ["Ni", -7.84, 5.78, -10.15], ["Ni", -5.25, 5.74, -9.47], ["Ni", -7.74, 4.11, -6.67], ["Ni", -10.28, 3.99, -1.79], ["Ni", -7.9, 5.89, -4.56], ["Ni", -5.21, 5.88, -3.87], ["Ni", -7.75, 4.07, -1.06], ["Ni", -10.28, 10.6, -7.38], ["Ni", -7.87, 5.63, 1.03], ["Ni", -15.56, -0.86, -3.88], ["Ni", -7.73, 10.72, -6.65], ["Ni", -10.26, 7.53, -1.72], ["Ni", -7.9, 8.88, -4.56], ["Ni", -15.58, 2.26, -9.43], ["Ni", -7.75, 7.41, -0.99], ["Ni", -10.18, 7.43, 3.77], ["Ni", -18.23, 2.59, -4.6], ["Ni", -15.58, 2.52, -3.9], ["Ni", -18.1, 0.83, -1.07], ["Ni", -10.34, 10.65, -1.76], ["Ni", -18.25, 5.88, -10.21], ["Ni", -15.6, 5.95, -9.45], ["Ni", -18.11, 4.17, -6.69], ["Ni", -5.17, 0.83, -1.74], ["Ni", -2.69, 2.59, -4.56], ["Ni", -10.39, -3.99, -9.47], ["Ni", -2.67, 0.78, -1.07], ["Ni", -5.1, 7.28, -7.41], ["Ni", -13.07, -4.11, -4.51], ["Ni", -10.44, -4.07, -3.85], ["Ni", -12.9, 0.81, -12.31], ["Ni", -5.18, 4.14, -7.34], ["Ni", -2.67, 5.76, -10.15], ["Ni", -10.41, -0.83, -15.08], ["Ni", -2.59, 4.11, -6.66], ["Ni", -5.12, 4.11, -1.73], ["Ni", -13.01, -0.84, -10.16], ["Ni", -10.41, -0.81, -9.48], ["Ni", -12.96, -2.39, -6.66], ["Ni", -15.49, 4.23, -12.98], ["Ni", -13.0, -0.82, -4.55], ["Ni", -10.42, -0.83, -3.87], ["Ni", -12.9, 4.12, -12.28], ["Ni", -15.53, 0.81, -7.31], ["Ni", -12.94, 2.4, -10.18], ["Ni", -10.4, 2.44, -9.5], ["Ni", -12.93, 0.82, -6.66], ["Ni", -10.37, 0.75, -12.97], ["Ni", -7.82, -4.12, -4.56], ["Ni", -15.66, 2.4, 1.73], ["Ni", -7.7, 0.7, -12.23], ["Ni", -10.29, -2.39, -7.38], ["Ni", -7.8, -0.85, -10.15], ["Ni", -15.56, 5.72, -3.84], ["Ni", -7.72, -2.43, -6.65]]}, "notes_on_the_results": {"doubts": ["In r²SCAN, PBEsol and LDA the cells differ so much that the value is over 15% unsure.", "In r²SCAN, PBEsol and LDA a higher range of η moves the value by over 20%."]}, "run_times": ["relaxations with the learned potential PET-MAD, and not DFT, 4 runs (192 atoms): 28 to 1,107 s each on 4 vCPUs (AMD EPYC, Intel Xeon).", "PBEsol test for moments, in VASP, 4 runs (192 atoms): 892 to 1,647 s each on 32 vCPUs (AMD EPYC, Intel Xeon).", "PBEsol relaxation, in VASP, 4 runs (192 atoms): 837 to 2,749 s each on 32 vCPUs (AMD EPYC).", "r²SCAN single point with optical matrix elements, in VASP, 6 runs (192 atoms): 1,381 to 2,942 s each on 32 vCPUs (AMD EPYC, Intel Xeon).", "PBEsol single point with optical matrix elements, in VASP, 6 runs (192 atoms): 1,241 to 1,924 s each on 32 vCPUs (AMD EPYC, Intel Xeon).", "LDA single point with optical matrix elements, in VASP, 6 runs (192 atoms): 884 to 1,738 s each on 32 vCPUs (AMD EPYC, Intel Xeon)."]}